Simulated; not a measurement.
{"formula": "GdZn3", "space_group": "Cmcm", "property": "Bader charges", "method": {"name": "r²SCAN, with Bader's analysis of the density", "program": "our DFT code", "known_error": "In our tests on over 100 crystals, our DFT code's and VASP's mean charges of an element differed by 0.01 e in the median, and by about 0.3 e at most, in perchlorates, where our DFT code's match a calculation with all the electrons."}, "notes": ["Sites are numbered by element in the order of the structure's list, and are given only where an element's atoms differ by 0.05 e or more.", "A Bader charge is not an oxidation state: in a salt it's usually smaller, and in an alloy it also counts how the atoms share the space.", "Our own script averages the atoms' charges, and gives any maximum of the density on a bond between two like atoms of a non-metal or metalloid to those atoms.", "Electrons between the atoms, as in an electride, count as an atom's unless the density has a maximum there.", "The remaining notes are on the crystal's structure and ground state.", "r²SCAN can choose the wrong magnetic order in a metal."], "caution": "The crystal's structure or ground state is in some doubt; see the notes after the results.", "structure": {"cell": {"a": 4.41, "b": 10.125, "c": 6.56}, "sites": [["Gd", "4c", 0, 0.092, 0.25], ["Zn", "4c", 0, 0.7951, 0.25], ["Zn", "8f", 0, 0.3777, 0.0598]], "relaxed_in": "r²SCAN", "starting_structure": "a calculated one from the Open Quantum Materials Database"}, "values": {"mean_charges_e": {"Gd": 1.43, "Zn": -0.48}, "charges_of_unlike_sites_e": {"Zn1": -0.54, "Zn2": -0.45}, "mean_basin_volumes_Å3": {"Gd": 18.5, "Zn": 18.2}}, "ground_state": {"method": "r²SCAN", "program": "our DFT code", "energy_above_hull_meV_per_atom": 0, "magnetic_order": "ferromagnetic"}, "notes_on_the_results": {"notes": ["The remaining notes are on the crystal's structure and ground state.", "The crystal's relaxation began in space group Pnma with 16 atoms in the primitive cell, and ended within 0.03 Å of the higher symmetry of space group Cmcm.", "Learned potentials relaxed some other structures of this formula and put them higher, and DFT didn't calculate them, so one may still be lower."]}, "run_times": {"this_property": ["Our DFT code, r²SCAN single point with Bader charges (16 atoms, 320 k-points, spin-polarised): 94 s on 16 vCPUs (AMD EPYC)."]}}